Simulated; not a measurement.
{"material": "amorphous Si₈₆Na₁₄ oxide", "family": "silicate glasses and oxynitrides", "design": {"base": "Si", "second": "Na", "second_percent": 14, "third": null, "third_percent": 0, "fourth": null, "fourth_percent": 0, "nitrogen": 0}, "nominal_atomic_percent": {"Na": 5.02, "O": 64.16, "Si": 30.82}, "method": "The learned potential PET-MAD-S 1.6 cooled 6 melts of about 100 atoms (starting temperature 4200 to 4500 K) at 92 to 98 K/ps, with its pressure corrected to DFT's, to 45% of their starting temperature, and then to 300 K in a few ps. r²SCAN+rVV10 then relaxed each glass's atoms and volume at 0 K. Springs kept the hot anions from pairing. So fast a quench leaves more disorder than a real glass has, and the composition may really crystallise or unmix. VASP then calculated the cells in r²SCAN+rVV10 at one k-point, without spin. A cell counts as relaxed if no force is over 0.15 eV/Å. A learned potential proposes how the ions follow a strain or a field, and directions in which it slides are pinned. That can leave one cell's modulus a fifth too high. The moduli are Voigt's averages, an upper bound. Neighbours are counted within 1.32 times the cation's usual distance to its three nearest anions, and their means are over the cations. The mean bond length averages each kind of bond's median. The formation energy is from the elements' crystals and molecules, whose runs had their own cutoff and k-meshes, with no correction. The electrons' responses are plain r²SCAN's. The spectrum is of independent electrons on a finer mesh, with the empty bands raised by HSE06's shift. Tauc's line is fitted where α is 30,000 to 200,000 per cm, and no gap is given where it ends well below the cells' lowest transitions. The index is at 633 nm, from ε∞ in a finite field, with that spectrum's dispersion.", "check_against_measurements": {"summary": "Against measurements on dense films and bulk glasses of oxides and oxynitrides, this method's mean error, and its root-mean-square error in a change, were: density 1% low and 5% (45 cases); Young's modulus 18% low and 21% (29 cases); index 1% high and 3% (34 cases); dielectric constant κ 3% low and 37% (76 cases); Tauc gap 13% low and 23% (31 cases, and 1 with no value). Over amorphous materials of all sorts, they were 1% high and 2% for 50 bond lengths, and 1% high and 13% for 53 coordination numbers. No formation energy or thermal conductivity was compared.", "properties": {"density": {"bar": "met", "least_change_taken_as_resolved": "12%"}, "Young's modulus": {"bar": "missed, with an error in a change of 21% (23% among films), against a bar of 11% and 64% for predicting no change", "least_change_taken_as_resolved": "26%"}, "refractive index": {"bar": "missed, with an error in a change of 4.1% among films, against a bar of 3.5% and 19% for predicting no change", "least_change_taken_as_resolved": "7%"}, "dielectric constant κ": {"bar": "missed, with an error in a change of 37% (45% among films), against a bar of 15% and 90% for predicting no change", "least_change_taken_as_resolved": "45%"}, "Tauc gap": {"bar": "missed, with an error in a change of 23%, against a bar of 9% and 39% for predicting no change", "least_change_taken_as_resolved": "26%"}, "mean bond length": {"bar": "missed, with an error in a change of 2.7% among films, against a bar of 2% and 22% for predicting no change", "least_change_taken_as_resolved": "4%"}, "mean coordination number": {"bar": "missed, with an error in a change of 13% (15% among films), against a bar of 10% and 69% for predicting no change", "least_change_taken_as_resolved": "17%"}}}, "density_g_per_cm3": {"mean": 2.287, "standard_error": 0.046, "cells": 6}, "youngs_modulus_gpa": {"mean": 61.15, "standard_error": 2.17, "cells": 6}, "refractive_index": {"mean": 1.471, "standard_error": 0.014, "cells": 4}, "static_dielectric_constant": {"mean": 4.555, "standard_error": 0.192, "cells": 4}, "tauc_gap_ev": {"mean": 7.043, "standard_error": 0.079, "cells": 4}, "mean_coordination": {"mean": 4.148, "standard_error": 0.044, "cells": 6}, "mean_bond_length_angstrom": {"mean": 1.757, "standard_error": 0.008, "cells": 6}, "formation_energy_ev_per_atom": {"mean": -2.913, "standard_error": 0.006, "cells": 6}, "reuss_lower_bound_on_youngs_modulus_gpa": 49.178, "neighbours": {"Na": {"O": {"number": 4.967, "median_distance_angstrom": 2.434}}, "O": {"Na": {"number": 0.385, "median_distance_angstrom": 2.434}, "Si": {"number": 1.93, "median_distance_angstrom": 1.622}}, "Si": {"O": {"number": 4.016, "median_distance_angstrom": 1.622}}}, "spectrum": {"note": "Near and below the gap it includes the defect states that so fast a quench leaves.", "photon_energy_ev": [6.0, 6.5, 7.0, 7.5, 8.0, 8.5, 9.0, 9.5, 10.0], "epsilon_2": [0.018, 0.04, 0.071, 0.087, 0.133, 0.236, 0.393, 0.632, 0.864]}, "notes_on_the_results": {"remarks": ["HSE06's highest filled and lowest empty levels at Γ, which may be a defect's, lie 5.36, 5.80, 5.15, 5.02 eV apart in the cells. It puts the six levels on each side of the gap 1.04 eV further apart, on average, than r²SCAN does.", "Tauc's line is fitted to the cells' mean r²SCAN spectrum of independent electrons, raised by that much, where α is 30,000 to 200,000 cm⁻¹. α first reaches 10,000 cm⁻¹ at 6.85 eV and 100,000 cm⁻¹ at 9.00 eV.", "The cells' own indices are 1.487, 1.502, 1.442, 1.455, and those cells' mean density is 2.276 g/cm³."]}, "run_times": ["melt and quench on the learned potential PET-MAD-S 1.6, 3 runs (102 atoms): 3,943 to 4,663 s each on 4 vCPUs (AMD EPYC).", "r²SCAN+rVV10 relaxation in VASP, 6 runs (99 to 102 atoms): 394 to 1,297 s each on 16 vCPUs (AMD EPYC, Intel Xeon).", "r²SCAN response to a field in VASP, 4 runs (99 to 102 atoms): 701 to 1,603 s each on 16 vCPUs (AMD EPYC, Intel Xeon).", "r²SCAN+rVV10 force constants in VASP, 4 runs (99 to 102 atoms): 998 to 1,343 s each on 16 vCPUs (AMD EPYC, Intel Xeon).", "r²SCAN+rVV10 elastic constants in VASP, 6 runs (99 to 102 atoms): 1,619 to 3,071 s each on 16 vCPUs (AMD EPYC, Intel Xeon).", "HSE06 levels in VASP, 4 runs (99 to 102 atoms): 115 to 213 s each on 16 vCPUs (AMD EPYC).", "r²SCAN optical spectrum in VASP, 4 runs (99 to 102 atoms): 531 to 613 s each on 16 vCPUs (AMD EPYC, Intel Xeon).", "melt and quench on the learned potential PET-MAD-S 1.6 (with VASP's single points, to correct its pressure), 3 runs (99 atoms): 6,906 to 7,192 s each on 4 vCPUs (AMD EPYC).", "r²SCAN response to a field in VASP (again, by damped steps, as the Born charges had missed their sum rule) (99 atoms): 1,952 s on 16 vCPUs (Intel Xeon)."]}